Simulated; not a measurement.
{"material": "amorphous Sn₈₀Si₁₂W₈ oxide", "nominal_atomic_percent": {"O": 67.53, "Si": 3.9, "Sn": 25.97, "W": 2.6}, "how_its_cells_were_made": "The learned potential PET-MAD-S 1.6 cooled 6 melts of about 100 atoms (starting temperature 3300 to 3800 K) at 72 to 83 K/ps, with its pressure corrected to DFT's, to 45% of their starting temperature, and then to 300 K in a few ps. VASP, in r²SCAN+rVV10 without spin, then relaxed each glass's atoms and volume at 0 K. Springs kept the hot anions from pairing. So fast a quench leaves more disorder than a real glass has, and the composition may really crystallise or unmix.", "cell": "Number 4 of 6. One cell's values scatter about the glass's.", "atoms_in_the_cell": {"O": 66, "Si": 4, "Sn": 26, "W": 2}, "structure": {"method": "A learned potential's quench, last relaxed in r²SCAN+rVV10 by our DFT code.", "cubic_cell_side_angstrom": 10.786, "positions_angstrom": {"O": [[7.01, 10.34, 8.96], [3.8, 2.84, 7.46], [9.33, 8.93, 7.88], [1.36, 7.49, 7.91], [7.68, 1.72, 3.4], [4.64, 4.3, 10.08], [0.65, 1.08, 5.85], [6.59, 5.95, 0.58], [6.62, 2.07, 7.25], [5.38, 8.15, 0.53], [10.64, 0.4, 3.12], [10.02, 0.4, 8.67], [2.52, 5.63, 10.23], [0.31, 3.71, 10.55], [1.52, 2.26, 8.5], [4.51, 7.05, 9.16], [3.97, 0.33, 6.53], [6.7, 7.69, 3.12], [7.5, 3.77, 5.55], [7.82, 10.06, 1.03], [5.42, 1.85, 4.81], [2.38, 2.92, 5.04], [4.51, 9.83, 8.9], [1.93, 9.41, 2.01], [3.81, 8.27, 7.01], [1.4, 3.37, 2.62], [5.14, 7.24, 5.2], [4.25, 5.74, 2.17], [9.96, 3.01, 5.18], [9.66, 2.84, 2.38], [5.28, 10.27, 3.79], [1.99, 8.09, 10.52], [10.2, 5.21, 3.56], [6.49, 3.25, 0.77], [0.47, 6.08, 5.9], [10.41, 9.35, 5.17], [9.41, 3.02, 8.57], [2.75, 8.76, 4.64], [5.8, 4.9, 7.32], [1.02, 6.06, 1.45], [1.58, 10.23, 7.37], [5.33, 1.64, 9.57], [3.0, 5.48, 7.18], [6.5, 7.65, 7.65], [10.63, 6.57, 10.0], [8.4, 7.04, 5.33], [9.14, 1.18, 0.14], [0.92, 0.95, 0.64], [4.79, 4.61, 4.6], [10.43, 9.39, 0.07], [2.36, 0.65, 3.74], [7.3, 4.79, 2.77], [7.86, 8.13, 10.05], [4.8, 0.88, 1.29], [0.3, 7.65, 3.67], [6.24, 10.01, 6.26], [4.15, 2.95, 2.39], [8.65, 0.7, 6.16], [9.09, 7.62, 2.01], [8.69, 5.54, 7.93], [8.86, 4.69, 0.53], [2.32, 10.42, 9.83], [3.04, 2.6, 10.61], [0.89, 4.82, 8.16], [2.14, 5.8, 4.01], [8.2, 9.99, 3.65]], "Si": [[1.28, 6.62, 10.73], [0.6, 6.17, 4.27], [1.44, 6.05, 7.22], [7.32, 4.6, 1.09]], "Sn": [[2.36, 1.47, 6.81], [8.57, 3.65, 3.87], [5.57, 0.46, 7.88], [2.63, 8.91, 8.49], [1.22, 9.62, 3.9], [8.62, 2.6, 6.8], [4.54, 6.13, 0.17], [7.01, 0.36, 4.8], [4.79, 6.53, 7.12], [4.47, 9.25, 5.39], [2.79, 3.94, 8.97], [4.25, 1.12, 3.24], [5.95, 8.56, 9.39], [10.38, 10.35, 6.86], [10.76, 1.87, 9.82], [0.74, 2.06, 4.05], [3.08, 4.21, 3.49], [5.64, 6.15, 3.6], [8.4, 7.32, 7.26], [5.43, 3.38, 6.16], [8.74, 10.06, 9.9], [8.87, 0.68, 2.12], [9.91, 4.89, 9.3], [10.72, 4.43, 1.66], [9.05, 8.18, 3.89], [7.32, 8.04, 1.25]], "W": [[1.29, 9.98, 0.44], [4.79, 2.42, 0.26]]}}, "density": {"method": "The volume that VASP's r²SCAN+rVV10 gave after the learned potential's quench.", "known_error": "It was 4% from the measured density (root mean square) in 45 oxide glasses and dense films.", "g_per_cm3": 6.12}, "thermal_conductivity": {"method": "Calculated by the harmonic theory of Allen and Feldman, in r²SCAN+rVV10 without spin, by our plane-wave PAW DFT code. That relaxed the cell's atoms again at its volume, to 0.003 eV/Å, and found its force constants by perturbation theory, at 500 eV and Γ. They were interpolated to 4×4×4 wavevectors, with the long-ranged forces of the Born charges. A mode's diffusivity sums its couplings to the others by the heat flux, and we gave that sum's delta function a Gaussian's standard deviation of 1.2 meV, which is four spacings of the lower half of the modes. The modes have Bose–Einstein statistics, and the structure is frozen at every temperature. Anharmonicity, the long free paths of sound waves, any electrons' heat and a film's interfaces are left out.", "known_error": "It usually reads low, and it failed its check on films. For about 55 bulk oxide glasses at room temperature, it gave a median 0.8 of the measured value, and 0.65 to 1.1 for eight in ten. About a quarter of those were measured as diffusivities, which we multiplied by our own heat capacities. For 19 oxide and nitride films the median was 0.8 too, but that range was 0.5 to 1.6, and it predicted the changes between one laboratory's films no better than assuming none. In–Zn and In–Ga–Zn oxides read 0.45 to 0.75, and no oxide of Hf or Zr could be checked. Other temperatures are nearly unchecked, and the cold values can be much lower still, as Si₃N₄'s was at 100 K.", "at_300_k_w_per_m_k": 0.712, "along_x_y_and_z_at_300_k_w_per_m_k": [0.705, 0.684, 0.748], "by_temperature_w_per_m_k": {"100 K": 0.394, "150 K": 0.522, "200 K": 0.609, "250 K": 0.67, "300 K": 0.712, "400 K": 0.766, "500 K": 0.796, "600 K": 0.814}}, "dielectric_response": {"method": "Perturbation theory in r²SCAN+rVV10 by our DFT code, on a shifted 2×2×2 mesh, with the ions' part from the harmonic modes at Γ. One soft mode can dominate that part in a cell.", "known_error": "These weren't themselves checked against measurements. In 356 oxide cells both constants were a median 2% above those of a method in VASP, whose static constant erred by about 25% against measured oxides. That one was 1.6 to 1.8 times too high for five of nine films with much La or Zr, and only 0.4 to 0.6 of the four highest measured constants, those of Nb₂O₅, SrTa₂O₆, LaLuO₃ and a bismuth borate.", "electronic_dielectric_constant": 4.0, "static_dielectric_constant": 12.8, "mean_born_charges_e": {"O": -2.0, "Si": 3.53, "Sn": 4.14, "W": 5.24}}, "run_times": ["r²SCAN+rVV10 relaxation, perturbation theory with a field and Allen–Feldman sums in our DFT code (98 atoms): 605 s on 16 vCPUs (AMD EPYC)."]}